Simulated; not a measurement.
{"property": "migration barrier of a dopant or an impurity", "host": "SiC", "host_structure": "4H", "guest": "As", "defect": "interstitial As", "charge": 3, "unpaired_electrons": 0, "choice_of_charge": "A rough first look in r²SCAN tried the charges +3, +1, 0 and −1. This one was taken as the lowest of those over part of the gap. It needn't be the stable one at a given Fermi level.", "definition": "The highest point of the lowest path that was found on which the guest can travel without end in at least one direction, counted from the defect's lowest form (a form is a relaxed local minimum), at a fixed charge and spin. As for diffusion in equilibrium, the path needn't pass through that form, though a guest that starts there has to get out of it first. The guest may take a host atom's site while that atom stays beside it (within 3.3 Å for the lowest form, unless the path has a lower one, and about 4.7 Å on the way, or 0.3 Å more in the larger cell). It leaves out the energy to form the defect, and any trapping at others.", "method": "Plane-wave PAW DFT in our DFT code, on the host's r²SCAN lattice, with the supercell fixed and all atoms free. Forms were relaxed from many starts and joined by climbing-image elastic bands, in r²SCAN at 420 eV, in 96 sites with one mean-value k-point. The search then went on from its low forms and hops in 400 sites with one mean-value k-point. In all it took 203 relaxations and 169 bands in r²SCAN. r²SCAN's barrier is from single points on the deciding structures, at 520 eV with 2×2×2 k-points. HSE06's adds to each of those the change from r²SCAN to HSE06 in the 96-site cell, where both relaxed the forms and the bands. HSE06 had no search of its own. The barrier has no spin polarisation. Single points at 420 eV, with the searches' k-points, then tested the lowest form and the highest saddle against r²SCAN's triplet and, if that lay under 2.5 eV above, against a start with opposite spins. Warnings about magnetism can come from those. A charged cell has a uniform background, and no correction, which would nearly cancel in a barrier. There is no zero-point, thermal, spin–orbit or added dispersion term.", "known_errors": "Against measured barriers of interstitials, r²SCAN missed 13 in covalent semiconductors, mostly silicon, by 0.11 eV on average (at worst 0.75 too low); 5 of H, Li and He in TiO₂, SnO₂ and In₂O₃ by 0.42 eV on average (at worst 1.15 too low); and 10 loosely measured ones, most in nitrides, by 0.43 eV on average (at worst 1.15 too low). HSE06 did about as well. None was of a halogen or in HfO₂, ZrO₂ or Al₂O₃, and a measured barrier can include trapping or be along a harder direction. The search can miss a lower form or path. A second one, with other random starts and twice the effort, moved 3 of 97 barriers by over 0.1 eV. VASP, on the same structures, came within 0.02 eV of 18 r²SCAN barriers of closed-shell defects in hosts with a gap, on average, and 0.11 at worst.", "migration_barrier_eV": {"r2SCAN": 2.3, "HSE06": 2.1}, "r2SCAN_barrier_is_for_travel": "within the (0 0 1) plane", "directions": {"about": "These are r²SCAN's as relaxed, and those by extent count from form A. Directions and planes are in the conventional cell, and stand for their equivalents, which together may span more dimensions than one path does. All but the lowest had a lighter search, and so are upper bounds.", "r2SCAN_barriers_by_extent_of_travel_eV": {"within the (0 0 1) plane": 2.33, "in all three dimensions": 3.03}, "if_it_never_rests_on_a_host_site": {"r2SCAN_barrier_eV": 1.43, "from_a_form_whose_r2SCAN_energy_is_eV": 0.9, "which_is": "As 0.9 Å from a site of Si, with a displaced Si atom 2.7 Å from it. Nearest to the guest are 3 C at 1.89 to 2.04 Å."}}, "path": {"about": "Structures and energies here are r²SCAN's as relaxed, before the final single points, and energies count from form A. A letter stands for all of a form's copies by symmetry, and a hop may be taken either way. Up to five of the lowest forms are listed, with those on the path. Other atoms than those named may lie well off their sites.", "forms": {"A": {"r2SCAN_energy_eV": 0.0, "is": "As on a site of C, with a displaced C atom 3.1 Å from it. Nearest to the guest are 4 Si at 2.20 to 2.23 Å."}, "B": {"r2SCAN_energy_eV": 0.2, "is": "As on a site of C, with a displaced C atom 3.0 Å from it. Nearest to the guest are 4 Si at 2.20 to 2.23 Å."}, "C": {"r2SCAN_energy_eV": 0.21, "is": "As on a site of C, with a displaced C atom 3.2 Å from it. Nearest to the guest are 4 Si at 2.20 to 2.23 Å."}, "D": {"r2SCAN_energy_eV": 0.45, "is": "As on a site of C, with a displaced C atom 3.1 Å from it. Nearest to the guest are 4 Si at 2.19 to 2.22 Å."}, "E": {"r2SCAN_energy_eV": 0.55, "is": "As on a site of C, with a displaced C atom 2.7 Å from it. Nearest to the guest are 4 Si at 2.18 to 2.22 Å and 1 C at 2.72 Å."}, "F": {"r2SCAN_energy_eV": 0.9, "is": "As 0.9 Å from a site of Si, with a displaced Si atom 2.7 Å from it. Nearest to the guest are 3 C at 1.89 to 2.04 Å."}, "G": {"r2SCAN_energy_eV": 1.52, "is": "As between the sites. Nearest to the guest are 3 C at 1.94 Å and 3 Si at 2.33 to 2.34 Å."}}, "hops": [{"hop": 1, "between": ["F", "G"], "largest_moves": "Si by 1.9 Å and As by 1.3 Å", "r2SCAN_energies_along_it_eV": [0.89, 1.81, 2.33, 2.13, 2.01, 1.76, 1.52], "is_the_highest": true}, {"hop": 2, "between": ["F", "F"], "largest_moves": "As by 1.4 Å", "r2SCAN_energies_along_it_eV": [0.89, 1.25, 1.5, 1.62, 0.89]}], "a_sequence_of_hops_that_repeats": [1, 1, 2], "at_the_highest_saddle": "Nearest to the guest are 3 C at 1.84 to 2.15 Å.", "r2SCAN_top_of_the_lowest_path_found_that_passes_through_A_as_relaxed_eV": 3.06}, "r2SCAN_as_relaxed_by_sites_in_the_supercell_eV": {"96": 2.14, "400": 2.33, "96, for the larger cell's form and saddle": 2.14}, "structures": {"about": "The cells are the host's r²SCAN ones. The atoms are those within 4.5 Å of the guest, in Å from it, as r²SCAN relaxed them. The saddle needn't lie beside the lowest form.", "space_group": "P6_3mc (186)", "conventional_cell_ang": [[3.078, 0.0, 0.0], [-1.539, 2.665, 0.0], [0.0, 0.0, 10.077]], "supercell_ang": [[15.388, 0.0, 0.0], [-7.694, 13.326, 0.0], [0.0, 0.0, 20.153]], "lowest_form": ["As 0.00 0.00 0.00", "Si 1.53 -1.27 0.94", "Si -0.06 2.06 0.80", "Si -0.07 -0.02 -2.21", "Si -1.82 -1.04 0.78", "C 3.00 0.49 -0.33", "C -0.06 -1.83 -2.53", "C 1.47 0.94 -2.60", "C -1.63 0.89 -2.52", "C -1.62 2.70 0.05", "C 1.47 2.79 0.03", "C -1.62 -2.74 0.05", "C -3.18 -0.02 0.05", "C -0.05 1.80 2.64", "C 1.50 -2.83 0.05", "C 3.13 -0.54 0.40", "C -1.62 -0.93 2.62", "Si -0.08 -0.01 3.24", "C 1.49 -0.95 2.71", "Si 1.48 -2.70 -1.86", "Si 1.47 2.71 -1.88", "Si -1.60 2.67 -1.86", "Si -1.61 -2.69 -1.86", "Si -3.15 -0.02 -1.85", "Si -3.14 1.77 0.70", "Si -0.09 -3.64 0.70", "Si 3.01 2.06 0.72", "Si 3.01 0.05 -2.19", "C 3.02 -1.78 -2.47", "C 3.02 1.76 2.56", "C -0.07 3.56 -2.48", "C -3.13 -1.79 -2.47", "C -3.13 1.76 2.59", "C -0.06 -3.58 2.60", "Si 3.05 -0.02 3.24", "Si 1.49 2.68 3.25", "Si -1.62 2.67 3.24"], "highest_saddle": ["As 0.00 0.00 0.00", "C -0.92 0.46 1.53", "C 0.66 1.38 -1.30", "C -0.96 -1.41 -1.31", "Si -1.44 0.31 -1.78", "Si 2.29 0.45 -0.62", "Si 0.70 -2.27 -0.58", "C 2.17 0.48 1.31", "Si 0.68 1.42 2.06", "Si -0.94 -1.40 2.06", "C 0.62 -2.23 1.33", "C 2.20 -1.34 -1.25", "Si 2.18 -1.32 1.95", "Si 0.60 3.16 -0.58", "C -2.67 1.46 -1.37", "Si -2.52 -2.25 -0.56", "C 0.61 3.13 1.31", "Si -2.50 1.38 1.94", "Si 0.63 1.36 -3.20", "C -2.46 -2.20 1.32", "Si -0.85 -1.42 -3.30", "C 0.64 -0.44 -3.76", "Si 2.20 -1.33 -3.13", "Si -2.49 3.17 -0.60", "Si -4.09 0.48 -0.60", "C 0.63 1.36 3.89", "C 3.74 1.37 -1.24", "C -2.46 3.13 1.29", "C -0.92 -1.33 3.89", "C -4.00 0.47 1.28", "C 0.62 -4.00 -1.24", "C -0.93 4.02 -1.23", "Si 3.74 -2.22 -0.59", "C -2.42 -0.36 -3.64", "C -4.01 -1.31 -1.21", "Si 3.73 1.37 1.95", "Si -2.62 1.54 -3.31", "C -0.95 2.26 -3.76"]}, "warnings_in_any_run_including_those_set_aside": {"cutoff_below_recommended": "The cutoff of 420 eV is below the recommended 500 eV.", "neb_end_point": "The last end point has a residual force of 0.0779 eV/Å, so the barrier from this end point is underestimated.", "barrier_in_doubt": "The path is highest at an end point, so it has no barrier, to the accuracy of force_tolerance.", "lost_moment": "An atom or the cell lost its initial magnetic moment."}, "run_times": ["a first look at one charge, with several r²SCAN relaxations side by side, in our DFT code (97 atoms): 195 s on 16 vCPUs (AMD EPYC).", "a stretch of the search, which is many r²SCAN relaxations and elastic bands, in our DFT code, 4 runs (97 to 401 atoms): 2,746 to 6,699 s each on 16 vCPUs (AMD EPYC).", "r²SCAN single point, in our DFT code, 2 runs (97 atoms): 13 to 15 s each on 16 vCPUs (AMD EPYC).", "r²SCAN single point, at the higher cutoff and on the finer mesh, in our DFT code, 2 runs (401 atoms): 345 to 353 s each on 16 vCPUs (AMD EPYC).", "relaxations in r²SCAN and then in HSE06, in our DFT code (97 atoms): 59 s on 16 vCPUs (AMD EPYC).", "elastic bands in r²SCAN and then in HSE06, with their ends' relaxations, in our DFT code (97 atoms): 339 s on 16 vCPUs (AMD EPYC).", "HSE06 single point, in our DFT code (97 atoms): 41 s on 16 vCPUs (AMD EPYC).", "r²SCAN single points that test a closed shell against spin-polarised states, in our DFT code (401 atoms): 718 s on 16 vCPUs (AMD EPYC).", "r²SCAN and HSE06 single points that test a closed shell against spin-polarised states, in our DFT code, 2 runs (97 atoms): 218 to 235 s each on 16 vCPUs (AMD EPYC)."]}